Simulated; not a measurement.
{"reaction": "SeHI → Se + HI", "what": "Reductive elimination of H–I from hydridoiodoselenium, in the gas", "about": "Each species is calculated as one uncharged molecule in vacuum, in its lowest form found, whatever its form in a real solid, liquid or vapour. Molecules are chosen to fill series, and some have never been made.", "series": ["Reductive elimination of H–I from MHI, in the gas", "Reductive elimination of H–X from SeHX, in the gas"], "method": {"program": "The DFT code, in Gaussian basis sets, with all electrons and scalar relativity (X2C).", "structures": "Shapes, conformers and spins were searched with the learned potential OrbMol-v2. The lowest few of each spin were then relaxed in PBE0-D3(BJ), which also gave the harmonic vibrations. That used x2c-TZVPPall on C and H, and the energies' basis on other atoms.", "energies": "Single points on those structures, each with a search for lower electronic states, in x2c-TZVPPall (quadruple zeta from K on) with added diffuse functions, and with no counterpoise correction. Open shells are unrestricted, and so is a singlet where that lowers it. Each species has the spin that is lowest in ωB97M-V, which is the main method. ωB97M(2) is a double hybrid.", "CCSD(T)": "On restricted Hartree–Fock orbitals, in x2c-TZVPPall, plus MP2's change on going to x2c-QZVPPall with added diffuse functions. Hf to Hg instead have cc-pwCVTZ-PP and cc-pwCVQZ-PP, with core potentials. The valence is correlated, with any shells just under it, and the rest is frozen. It isn't extrapolated to a complete basis.", "thermal_terms": "An ideal gas at 1 bar, of rigid rotors with PBE0-D3(BJ)'s unscaled harmonic vibrations. The entropy of modes under about 100 cm⁻¹ is damped by Grimme's formula. Only one conformer counts, so entropies and free energies of floppy molecules are rough. All the methods share these terms, and the spin–orbit shift.", "charges_and_bond_orders": "Intrinsic charges and spin populations come from the DFT code's own form of intrinsic atomic orbitals, and bond orders are Wiberg–Mayer indices in similar orbitals.", "spin_orbit_coupling": "Only degenerate radicals' first-order lowering is counted, from their PBE0 orbitals, or for a free atom from the DFT code's built-in PBE atom."}, "check_against_measurements": "This reaction counts as unchecked, as the check had too few cases like it. On 16 measured enthalpies of reductive elimination (of H2, CH4, SiH4 or a halogen, mostly from groups 13 and 14), ωB97M-V is off by a mean of 11 kJ/mol (3.7%), and passes the marks that were set beforehand.", "check_of_the_search": "Of 139 random reactions that were searched again, with 2.5 times the effort and other random starts, 0 of 263 species and 2 of 32 saddles came out over 4 kJ/mol lower. The largest fall in a barrier was 41 kJ/mol (13%). The reaction enthalpies moved by a mean of 0.1 kJ/mol (0.04%). That leaves out 1 whose repeat hadn't ended.", "doubts": ["Se has a degenerate ground state, whose spin–orbit lowering (about 12 kJ/mol to first order) is treated only roughly, and may be missed in part or wholly. Every method shares that error.", "Some of these results are doubtful; see the notes after them."], "products_less_reactants": {"enthalpy_at_298_K_kJ_per_mol": {"ωB97M-V": 181.9, "PBE0-D3(BJ)": 198.3, "r²SCAN-D4": 196.7, "ωB97M(2)": 189.8, "CCSD(T)": 181.9}, "agreement": "The 5 values agree on its sign. They span 16 kJ/mol, or 9% of ωB97M-V's.", "its_parts_kJ_per_mol": {"ωB97M-V electronic energy": 196.8, "spin–orbit shift": -12.1, "PBE0-D3(BJ) zero-point energy": -6.3, "heating to 298 K": 3.4}, "PBE0-D3(BJ)_entropy_at_298_K_J_per_mol_K": 100, "ωB97M-V_Gibbs_energy_at_1_bar_kJ_per_mol": {"298 K": 152, "500 K": 131, "700 K": 111}, "D3(BJ)_dispersion's_part_of_PBE0's_value_kJ_per_mol": 4.9}, "barrier": {"path": "One step, in the reactant's spin, in which a hydrogen moves from the centre to the ligand, which leaves. No other mechanism was searched, and one may be faster. No saddle in the product's spin was searched, nor the crossing to it, so the real rate may be higher or lower by powers of ten.", "search": "It's the lowest found in 16 tries with the learned potential OrbMol-v2, refined in PBE0-D3(BJ). It was followed downhill to both sides in PBE0-D3(BJ) too.", "check_against_measurements": "This reaction counts as unchecked, as the check had too few cases like it. A check on 9 measured activation energies (of β-hydride elimination from alkyls of B, Al and Ga, and of the decay of SiH4, Si2H6 and GeH4) missed its marks, as only 5 gave a saddle in PBE0. With ωB97M-V added for such saddles, 9 of the same cases give one, and ωB97M-V is off by a mean of 10 kJ/mol (6.3%), and most on Si2H6, whose saddle lies under its products. Its changes between like molecules are 83% off, and too few are clear for a verdict.", "notes": ["The saddle is a singlet, and leads to products of that spin or to their complex. Reaching the triplet product needs a change of spin, and a saddle in that spin may lie lower."], "from_the_separate_reactants_to_the_saddle_without_tunnelling": {"enthalpy_at_298_K_kJ_per_mol": {"ωB97M-V": 219.2, "PBE0-D3(BJ)": 218.8, "r²SCAN-D4": 218.9, "ωB97M(2)": 221.0, "CCSD(T)": 216.2}, "agreement": "The 5 values agree on its sign. They span 5 kJ/mol, or 2% of ωB97M-V's.", "its_parts_kJ_per_mol": {"ωB97M-V electronic energy": 225.0, "spin–orbit shift": 0.8, "PBE0-D3(BJ) zero-point energy": -6.9, "heating to 298 K": 0.4}, "PBE0-D3(BJ)_entropy_at_298_K_J_per_mol_K": 5, "ωB97M-V_Gibbs_energy_at_1_bar_kJ_per_mol": {"298 K": 218, "500 K": 217, "700 K": 217}, "D3(BJ)_dispersion's_part_of_PBE0's_value_kJ_per_mol": -0.1}, "saddle_in_PBE0-D3(BJ)": {"imaginary_wavenumber_cm⁻¹": 866, "breaking": [{"bond": "Se–H", "length_Å": 2.361, "order": 0.1}, {"bond": "Se–I", "length_Å": 2.597, "order": 0.85}], "forming": [{"bond": "I–H", "length_Å": 1.641, "order": 0.88}], "moving_hydrogen's_intrinsic_charge_e": 0.15, "centre's_intrinsic_charge_e": -0.5, "atoms_Å": "Se 0.000 0.000 0.000; H -0.156 -2.132 1.003; I -1.703 -1.600 1.133"}}, "rates": {"method": "Transition-state theory for this one path, with no tunnelling or recrossing. It's capped where the step or its reverse would outrun the collisions of hard spheres 5 Å across. No saddle in the product's spin was searched, nor the crossing to it, so the real rate may be higher or lower by powers of ten. It's the forward rate alone, in the high-pressure limit, so a small molecule at a reactor's pressure can be far slower, and a surface far faster. The rates aren't checked against measurements, and an error of 10 kJ/mol changes one 8-fold at 300 °C. The methods share their entropies, whose error can be tenfold too, and isn't in the spread.", "200 °C": {"log10_of_the_rate_per_s": {"ωB97M-V": -11.0, "PBE0-D3(BJ)": -10.9, "r²SCAN-D4": -10.9, "ωB97M(2)": -11.2, "CCSD(T)": -10.6}, "spread_across_methods_in_powers_of_ten": 0.5, "in_ωB97M-V": {"set_by": "the saddle", "ΔH_kJ_per_mol": 219, "log10_of_the_prefactor_of_exp(−ΔH/RT)_per_s": 13.1}}, "300 °C": {"log10_of_the_rate_per_s": {"ωB97M-V": -6.7, "PBE0-D3(BJ)": -6.7, "r²SCAN-D4": -6.7, "ωB97M(2)": -6.9, "CCSD(T)": -6.4}, "spread_across_methods_in_powers_of_ten": 0.4, "in_ωB97M-V": {"set_by": "the saddle", "ΔH_kJ_per_mol": 218, "log10_of_the_prefactor_of_exp(−ΔH/RT)_per_s": 13.2}}, "400 °C": {"log10_of_the_rate_per_s": {"ωB97M-V": -3.7, "PBE0-D3(BJ)": -3.7, "r²SCAN-D4": -3.7, "ωB97M(2)": -3.8, "CCSD(T)": -3.5}, "spread_across_methods_in_powers_of_ten": 0.4, "in_ωB97M-V": {"set_by": "the saddle", "ΔH_kJ_per_mol": 217, "log10_of_the_prefactor_of_exp(−ΔH/RT)_per_s": 13.2}}}, "species": [{"species": "SeHI", "name": "hydridoiodoselenium", "formula": "HISe", "spin": "singlet", "starts_relaxed": {"by the learned potential": 8, "by DFT, until clearly higher": 3}, "in_PBE0-D3(BJ)": {"bonds_to_the_centre": [{"ligand": "H", "count": 1, "distances_Å": {"Se–H": 1.468}, "bond_order": 0.98, "relaxed_force_constant_N_per_m": 343, "ligand's_intrinsic_charge_e": 0.1}, {"ligand": "I", "count": 1, "distances_Å": {"Se–I": 2.505}, "bond_order": 1.01, "relaxed_force_constant_N_per_m": 197, "ligand's_intrinsic_charge_e": -0.02}], "angles_degrees": {"H–Se–I": [94]}, "centre's_charge_e": {"intrinsic": -0.08, "Bader": 0.11}, "dipole_moment_D": 0.77, "highest_filled_level_eV": -6.76, "orbital_gap_eV": 3.98, "zero_point_energy_kJ_per_mol": 20.3, "entropy_at_298_K_J_per_mol_K": 283, "strongest_harmonic_infrared_bands_[cm⁻¹,km/mol]": [[262, 1], [714, 3], [2421, 3]], "atoms_Å": "Se 0.000 0.000 0.000; H 0.613 -1.248 0.470; I -2.283 -0.588 0.849"}}, {"species": "Se", "name": "selenium atom", "formula": "Se", "spin": "triplet", "⟨S²⟩_in_ωB97M-V": 2.003, "spins_tried": ["singlet", "triplet"], "electronic_energies_of_other_low_spins_over_this_one_kJ_per_mol": {"broken-symmetry singlet (a mixture of spins, with ⟨S²⟩ = 1.01 in ωB97M-V)": {"ωB97M-V": 37.3, "PBE0-D3(BJ)": 37.9, "r²SCAN-D4": 34.9, "ωB97M(2)": 42.4}}, "in_PBE0-D3(BJ)": {"centre's_intrinsic_spin_population": 2.0, "dipole_moment_D": 0.0, "highest_filled_level_eV": -6.86, "orbital_gap_eV": 2.66, "zero_point_energy_kJ_per_mol": 0.0, "entropy_at_298_K_J_per_mol_K": 177, "atoms_Å": "Se 0.000 0.000 0.000"}}, {"species": "HI", "name": "hydrogen iodide", "formula": "HI", "smiles": "I", "spin": "singlet"}], "notes_on_the_results": {"doubts": ["The DFT code warned of the saddle in r²SCAN-D4 (unstable start), so that method's value is less sure."]}, "run_times": ["search over shapes, conformers and spins, with the learned potential OrbMol-v2, 2 runs (2 to 3 atoms): 10 s each on 4 vCPUs (AMD EPYC).", "PBE0-D3(BJ) relaxations and vibrations, in the DFT code, 3 runs (1 to 3 atoms): 9 to 101 s each on 4 vCPUs (AMD EPYC).", "single points in four functionals, with PBE0's charges and bond orders, in the DFT code, 5 runs (1 to 3 atoms): 8 to 86 s each on 4 vCPUs (AMD EPYC).", "PBE0 single points without and with spin–orbit coupling, in the DFT code, 4 runs (1 to 3 atoms): 3 to 34 s each on 4 vCPUs (AMD EPYC).", "CCSD(T) in a triple-zeta basis, and MP2 in a quadruple-zeta one, in the DFT code, 2 runs (3 atoms): 11 to 14 s each on 8 vCPUs (AMD EPYC).", "CCSD(T) in a triple-zeta basis, and MP2 in a quadruple-zeta one, in the DFT code, 2 runs (1 to 2 atoms): 3 to 7 s each on 4 vCPUs (AMD EPYC).", "search for the saddle point, with the learned potential OrbMol-v2 (3 atoms): 39 s on 4 vCPUs (AMD EPYC).", "PBE0-D3(BJ) saddle search and vibrations, in the DFT code (3 atoms): 239 s on 4 vCPUs (AMD EPYC)."]}